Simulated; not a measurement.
{"formula": "Sr2FeUO6", "space_group": "P2_1/c", "property": "surface energy and band edges", "of": {"face": "(0 1 0)", "termination": "O, with O at 0.49 Å beneath it as cut"}, "method": {"name": "r²SCAN+U (U = 2.5 eV on Fe and 1 eV on uranium) on a slab, with HSE06 for the band edges that are marked so", "program": "dft", "known_error": "Magnets with a gap are untested, and on ten faces of other crystals ionisation energies were on average 0.8 eV too low in r²SCAN and 0.4 eV off in HSE06, and up to 1.7 and 1.1 too low. No slab in those tests had a U."}, "notes": ["The slab was started in the crystal's magnetic order, and no other was tried at the face.", "The moments are sizes, for each element's outermost atoms, however deep those lie. Each is within a sphere whose radius is about 0.4 of its atom's shortest bond, so a change in that bond at the face changes the value by that alone.", "The cut isn't flat, but goes round some atoms.", "The cut breaks 16.9 Sr–O (2.54 to 2.86 Å) and 8.4 Fe–O (2.20 to 2.21 Å) bonds per nm², for the two new faces together.", "In the slab's middle, the orbitals that have a U started from the crystal's own filling. Near its faces they went on from a thinner slab's, which had started from that too. The free atoms were slightly shaken. The outer ions' other fillings weren't searched, and one may lie lower.", "The slab is bare and stoichiometric. A learned potential (PET-OMat) chose its cut and starting positions, from which r²SCAN+U relaxed it, with its middle held. A reconstruction may have been missed.", "The remaining notes are on the crystal's structure and ground state.", "In our tests on oxides, the gap in r²SCAN with a U missed measured ones by 0.5 eV on average, and was about as often too wide as too narrow.", "r²SCAN+U can choose the wrong magnetic order, or give one to a crystal that really has none."], "caution": "Some of these results are doubtful; see the notes after them.", "structure": {"cell": {"a": 5.847, "b": 5.932, "c": 9.982, "beta": 125.72}, "sites": [["Sr", "4e", 0.2418, 0.0419, 0.7491], ["Fe", "2a", 0, 0, 0], ["U", "2d", 0.5, 0, 0.5], ["O", "4e", 0.1754, 0.2, 0.4591], ["O", "4e", 0.2581, 0.7171, 0.4576], ["O", "4e", 0.3261, 0.0224, 0.2457]], "relaxed_in": "r²SCAN+U (U = 2.5 eV on Fe and 1 eV on uranium)", "starting_structure": "a calculated one from the Materials Project", "slab": {"atoms": 60, "thickness_A": 17.8, "surface_cell": {"a": 5.85, "b": 8.1, "gamma": 90.1}}}, "values": {"surface_energy_J_per_m2": 0.9, "ionisation_energy_eV": 4.85, "electron_affinity_eV": 3.96, "ionisation_energy_hse06_eV": 5.02, "electron_affinity_hse06_eV": 3.37, "tensile_surface_stress_averaged_over_directions_N_per_m": -0.3, "outer_atoms_move_out_from_slab_middle_A": {"O": -0.22}, "moment_within_spheres_of_topmost_atoms_μB": {"Fe": 3.2}, "their_moment_within_spheres_in_the_crystal_μB": {"Fe": 3.42}}, "ground_state": {"method": "r²SCAN+U", "program": "dft", "energy_above_hull_meV_per_atom": 45, "magnetic_order": "antiferromagnetic"}, "notes_on_the_results": {"notes": ["The band edges in HSE06 rest on its gap for the crystal, of 1.65 eV. Spin–orbit coupling, which is left out, may narrow this gap, as it does those of UO₃'s forms by 0.4 to 1.0 eV (Wei et al., 2025). Without it, HSE06's gaps for four of those are 0.3 to 1.3 eV wider than the measured ones.", "In HSE06 the crystal and the slab may have their open shells in different states, so its band edges are less sure.", "The values leave out spin–orbit coupling, which takes the crystal's gap from 0.89 to 0.80 eV, and can move both band edges.", "The remaining notes are on the crystal's structure and ground state.", "The crystal lies 45 meV per atom above another structure of this formula, one from the Materials Project in space group P2_1/c too, with much the same sites but 2% smaller in volume.", "The lowest calculated mixture of competing phases rests on the fitted energy of Fe, with which that metal's compounds are usually off by 0.1 eV for each of its atoms, and seldom by over 0.3. Alloys and other metal-rich compounds of Fe are left out in r²SCAN+U, and one of them might lower the mixture."]}, "run_times": {"this_property": ["The learned potential PET-OMat, first guess at the structure, which DFT may not use (20 atoms): 8 s on 4 vCPUs (Intel Xeon).", "The learned potential PET-OMat, screening and relaxations of candidate slabs, 4 runs (at most 96 atoms): from 90 s (1 face) to 8.7 min (14 faces) on 16 vCPUs, summing to 14 min.", "r²SCAN+U relaxation in a fixed cell, 8 runs (spin-polarised): from 13 min (20 atoms, 5×5×5 k-mesh, 6 steps) to 1.7 h (60 atoms, 16 k-points, cell with vacuum, 7 steps) on 16 vCPUs, summing to 5.7 h.", "r²SCAN+U relaxation in a fixed cell (40 atoms, 16 k-points, spin-polarised, cell with vacuum, 7 steps): 41 min on 32 vCPUs (Intel Xeon).", "r²SCAN+U single point, 11 runs (spin-polarised): from 59 s (20 atoms, 120 k-points) to 18 min (60 atoms, 20 k-points, cell with vacuum) on 16 vCPUs, summing to 65 min.", "r²SCAN+U single point (60 atoms, 25 k-points, spin-polarised, cell with vacuum): 14 min on 32 vCPUs (AMD EPYC).", "r²SCAN+U single point with band energies, 3 runs (spin-polarised): from 15 s (20 atoms, 30 k-points, bands at 1 k-point) to 35 min (60 atoms, 20 k-points, bands at 29 k-points, cell with vacuum) on 16 vCPUs, summing to 36 min.", "r²SCAN+U single point with band energies, 2 runs (60 atoms, spin-polarised, cell with vacuum): 15 min (20 k-points, bands at 29 k-points) and 36 min (25 k-points, bands at 38 k-points) on 32 vCPUs (Intel Xeon).", "HSE06 single point with band energies (20 atoms, 30 k-points, bands at 2 k-points, spin-polarised): 8.0 min on 16 vCPUs (Intel Xeon).", "HSE06 single point, 3 runs (40 atoms, spin-polarised, cell with vacuum): from 81 min to 86 min (both of those: 6 k-points) on 16 vCPUs (Intel Xeon), summing to 4.2 h.", "r²SCAN+U single point, with its SCF unconverged (60 atoms, 25 k-points, spin-polarised, cell with vacuum): 67 min on 16 vCPUs (Intel Xeon).", "r²SCAN+U single point, unfinished (60 atoms, 25 k-points, spin-polarised, cell with vacuum): 5.0 h on 32 vCPUs (Intel Xeon).", "r²SCAN+U relaxation in a fixed cell, with its SCF unconverged (40 atoms, 16 k-points, spin-polarised, cell with vacuum): 14 min on 16 vCPUs (Intel Xeon).", "HSE06 single point, with its SCF unconverged (40 atoms, 9 k-points, spin-polarised, cell with vacuum): 6.3 min on 16 vCPUs (Intel Xeon).", "Together these used 430 vCPU-hours.", "These runs were for 4 cuts of its faces together."]}}